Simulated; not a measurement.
{"formula": "Ti2Cr3Mn", "space_group": "R-3m", "property": "relaxed structure and formation energy", "method": {"name": "r²SCAN", "program": "dft", "known_error": "On magnetic metals in our tests, it missed measured formation enthalpies by 0.08 eV per atom and volumes by 2% on average. Its competing phases and elements may have used any of our builds. Put on one zero, their energies agreed within 0.13 meV per atom in nine of ten, but about one magnetic run in fifty ended in another state."}, "notes": ["A learned potential took the relaxation's first steps, and DFT finished it. No distortion of lower symmetry was looked for, except any that an order of spins or orbitals brings, so the crystal may be unstable against one.", "The hull is built from a list of measured and predicted phases of these elements, in the same method. Most of those were relaxed by a learned potential and then loosely by DFT, which in a few left the potential's cell as it was.", "In our tests the cohesive energies of 22 transition metals missed by 0.4 eV per atom on average, and a compound carries its elements' errors in proportion.", "The states at the Fermi level are averaged over about 0.1 eV.", "Our list of phases has no other structure of this formula, so none was compared.", "r²SCAN puts the magnetic metals Cr, Fe and Co too low in energy beside many of their compounds, so one that has been made can seem unstable, most of all where that element is among its competing phases. In our tests, the formation energies of CoSb, Co₂P, Zr₂Co, HfCo₂, FeGe, FeSi and Cr₃Si lay about 0.1 to 0.2 eV per atom above measured ones, but those of Pt's alloys with Cr or Fe (CrPt₃, FePt, FePt₃ and Fe₃Pt) lay about as far below.", "r²SCAN can give a metal moments that are too large, or that the real one lacks, and can choose the wrong order."], "structure": {"cell": {"a": 4.79, "c": 11.896}, "sites": [["Ti", "6c", 0, 0, 0.3748], ["Cr", "9d", 0.5, 0, 0.5], ["Mn", "3a", 0, 0, 0]], "relaxed_in": "r²SCAN", "before_relaxation": {"source": "a calculated one from the Alexandria database", "space_group": "R-3m", "cell": {"a": 4.828, "c": 11.8}, "sites": [["Ti", "6c", 0, 0, 0.3744], ["Cr", "9d", 0.5, 0, 0.5], ["Mn", "3a", 0, 0, 0]]}}, "values": {"formation_energy_eV_per_atom": 0.045, "energy_above_hull_meV_per_atom": 86, "cohesive_energy_eV_per_atom": 3.8, "band_gap_eV": 0.0, "states_at_fermi_level_per_eV_per_atom": 0.43, "unenhanced_sommerfeld_coefficient_mJ_per_K2_per_mol_of_atoms": 1.01, "density_g_per_cm3": 6.46, "volume_Å3_per_atom": 13.13, "magnetic_order": "antiferromagnetic", "kind_of_order_is_decided_in_this_method": true, "net_moment_μB_per_formula_unit": 0.0, "dimensions_of_bonding": 3, "is_polar": false, "nearest_neighbours_Å": {"Cr–Cr": 2.39, "Cr–Mn": 2.42, "Ti–Mn": 2.81}, "neighbours": {"Ti": "3 Mn at 2.81 Å, 9 Cr (6 at 2.82 and 3 at 2.84 Å) and 4 Ti (3 at 2.94 and 1 at 2.98 Å)", "Cr": "4 Cr at 2.39 Å, 2 Mn at 2.42 Å and 6 Ti (4 at 2.82 and 2 at 2.84 Å) [icosahedron]", "Mn": "6 Cr at 2.42 Å and 6 Ti at 2.81 Å [icosahedron]"}, "lowest_mixture_of_other_formulas": [{"formula": "Cr", "share_of_atoms": 0.5}, {"formula": "TiMn", "space_group": "Pm-3m", "share_of_atoms": 0.333, "formation_energy_eV_per_atom": -0.124, "structure_is_by_analogy": true}, {"formula": "Ti", "share_of_atoms": 0.167}], "energy_above_that_mixture_meV_per_atom": 86}, "notes_on_the_results": {"notes": ["The formation energy is relative to ω-Ti (lower in r²SCAN than its usual form), antiferromagnetic bcc Cr and antiferromagnetic δ-Mn (lower in r²SCAN than its usual form).", "The relaxed crystal is itself among the listed phases, one from Alexandria."]}, "run_times": {"relaxation_and_ground_state": ["The learned potential PET-OMat, first guess at the structure, which DFT may not use (6 atoms): 10 s on 4 vCPUs (AMD EPYC).", "r²SCAN single point, 15 runs: from 6 s (6 atoms, 432 k-points, light settings) to 36 s (12 atoms, 242 k-points, spin-polarised, light settings) on 4 vCPUs (AMD EPYC), summing to 3.5 min.", "r²SCAN single point, 7 runs (12 atoms, spin-polarised): from 12 s (700 k-points) to 24 s (242 k-points, light settings) on 16 vCPUs (AMD EPYC), summing to 2.3 min.", "r²SCAN relaxation, 2 runs (6 atoms, 8×8×8 k-mesh): 8 s (3 steps) and 12 s (6 steps) on 4 vCPUs (AMD EPYC).", "r²SCAN relaxation, 7 runs (spin-polarised): from 10 s (6 atoms, 432 k-points, 8 steps) to 61 s (12 atoms, 256 k-points, 9 steps) on 16 vCPUs (AMD EPYC), summing to 3.6 min.", "r²SCAN single point, 2 runs (6 atoms, spin-polarised, light settings): 2.0 min (7×7×7 k-mesh) and 2.8 min (484 k-points) on 4 vCPUs (AMD EPYC).", "r²SCAN single point with band energies (12 atoms, 784 k-points, bands at 154 k-points, spin-polarised): 27 s on 16 vCPUs (AMD EPYC).", "Together these used 2.3 vCPU-hours."]}}